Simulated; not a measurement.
{"material": "amorphous B₂Hf₂O₇ on GaP", "family": "amorphous insulators on silicon, germanium and other cubic channels", "design": {"channel": "GaP", "host": "Hf", "guest": "B", "share": 0.5, "nitrogen": 0}, "what": "one cell of amorphous B₂Hf₂O₇", "formula": "Hf20B20O70", "method": "Quenched from the melt with the learned potential PET-MAD, which also gave the vibrations, and relaxed with its cell in r²SCAN (our DFT code). The gap with vibrations is from one snapshot, so its difference from the gap at rest is noisy. A gap is at Γ. It passes over one filled level for every 20 anions, and up to as many empty ones that are spread over fewer than ten atoms. The optical permittivity is from r²SCAN in VASP.", "check_against_measurements": {"summary": "This method failed its check, against internal photoemission from one group on 12 channels and photoemission from seven groups on silicon. Between channels, a change in the insulator's conduction edge over the channel's valence edge was 0.68 eV off (root mean square), where 0.5 was allowed and predicting no change gives 0.70. A change of insulator was 0.69 eV off for electrons, against 0.64, and 0.87 for holes, against 0.92. Without silica, both were about twice as far off as predicting no change. Against internal photoemission, the conduction edges of insulators other than silica lay 0.5 eV too low on silicon, on average, and 0.5 eV too high on germanium. Barriers for holes were 0.7 eV too high on average, and Al₂O₃'s and HfO₂'s on silicon 0.9 to 2.3 eV too high. Nine of the alloy channels weren't compared, SiGe among them. The channel's gap, which the barrier for electrons subtracts, is unchecked, as are the density, the permittivity and the bonds.", "properties": {}}, "caveats": ["By our own rule, a cell is partly crystallised if its cations' strongest Bragg peak is over half a perfect crystal's. Glassy ones have 0.15 to 0.4 of it, and some lie between.", "The hybrid's gaps of these glasses can miss those of real films by about 2 eV either way. Silica's is 9.9 eV against a measured 8.9 (Afanas'ev and Stesmans, 2000)."], "quench_ps": 13.8, "partly_crystallised": false, "density_g_cm3": 5.655, "optical_permittivity_zz": 3.09, "gap_ev": {"r2scan": 4.704, "hse06": 5.845, "dielectric_dependent_pbe0": 7.363, "dielectric_dependent_pbe0_with_vibrations": 7.469}, "cations": {"B": {"anions_around": 3.05, "median_bond_angstrom": 1.376}, "Hf": {"anions_around": 6.25, "median_bond_angstrom": 2.11}}, "largest_force_left_ev_angstrom": 0.021, "structure_from_learned_potential": {"lattice_angstrom": [[11.404, 0.0, 0.0], [0.0, 11.404, 0.0], [0.0, 0.0, 11.404]], "sites_fractional": [["O", 0.0358, 0.8351, 0.2079], ["Hf", 0.2645, 0.3609, 0.2758], ["O", 0.1382, 0.7563, 0.4257], ["O", 0.4231, 0.6324, 0.2427], ["O", 0.3839, 0.6599, 0.496], ["Hf", 0.5402, 0.5624, 0.5544], ["Hf", 0.4972, 0.7814, 0.1946], ["Hf", 0.2516, 0.2018, 0.7924], ["Hf", 0.7394, 0.6626, 0.0303], ["O", 0.0392, 0.1926, 0.7382], ["B", 0.675, 0.8123, 0.5749], ["O", 0.656, 0.2174, 0.6285], ["O", 0.8597, 0.5163, 0.0133], ["O", 0.4764, 0.4917, 0.0465], ["O", 0.2191, 0.0997, 0.6327], ["O", 0.2863, 0.609, 0.8488], ["B", 0.7807, 0.4293, 0.6209], ["O", 0.3975, 0.1404, 0.1654], ["O", 0.5873, 0.5481, 0.3847], ["O", 0.6287, 0.8337, 0.6842], ["B", 0.3596, 0.3864, 0.6922], ["B", 0.8983, 0.3412, 0.4445], ["B", 0.9336, 0.7702, 0.2187], ["O", 0.7433, 0.0817, 0.1986], ["O", 0.3784, 0.9863, 0.4627], ["O", 0.9798, 0.8166, 0.8209], ["O", 0.2218, 0.503, 0.3576], ["B", 0.5011, 0.0835, 0.1548], ["O", 0.2584, 0.3874, 0.7652], ["O", 0.0021, 0.6409, 0.9259], ["Hf", 0.6714, 0.98, 0.3609], ["B", 0.6064, 0.1352, 0.5595], ["O", 0.6891, 0.3933, 0.2098], ["O", 0.784, 0.087, 0.9976], ["O", 0.6531, 0.2892, 0.8741], ["Hf", 0.5407, 0.4844, 0.2214], ["O", 0.4793, 0.4566, 0.8496], ["B", 0.9472, 0.1929, 0.8179], ["O", 0.0371, 0.8576, 0.5657], ["O", 0.322, 0.2787, 0.9531], ["B", 0.5497, 0.7689, 0.7457], ["O", 0.593, 0.7855, 0.032], ["O", 0.5157, 0.9907, 0.2347], ["O", 0.1515, 0.6842, 0.6235], ["Hf", 0.3227, 0.0238, 0.3092], ["B", 0.1642, 0.5545, 0.1211], ["B", 0.5414, 0.4886, 0.9438], ["B", 0.9722, 0.5614, 0.0101], ["O", 0.6551, 0.5254, 0.9446], ["O", 0.3896, 0.0887, 0.7986], ["O", 0.719, 0.9016, 0.5105], ["Hf", 0.7277, 0.6632, 0.3503], ["O", 0.6681, 0.0536, 0.8282], ["B", 0.7031, 0.0936, 0.0829], ["Hf", 0.0765, 0.1682, 0.3451], ["O", 0.0519, 0.5247, 0.0901], ["O", 0.0008, 0.0654, 0.4822], ["O", 0.158, 0.1289, 0.9194], ["O", 0.8163, 0.3184, 0.3571], ["O", 0.3874, 0.4837, 0.6283], ["O", 0.5314, 0.062, 0.6231], ["O", 0.8762, 0.0921, 0.8098], ["O", 0.6693, 0.457, 0.5895], ["Hf", 0.0565, 0.0391, 0.6506], ["B", 0.8587, 0.0672, 0.2426], ["O", 0.6449, 0.6402, 0.1867], ["O", 0.4308, 0.365, 0.273], ["O", 0.1482, 0.2556, 0.1801], ["O", 0.8934, 0.7573, 0.3349], ["O", 0.413, 0.2805, 0.6917], ["Hf", 0.368, 0.9949, 0.6369], ["O", 0.1324, 0.9385, 0.7694], ["B", 0.1111, 0.7612, 0.5458], ["Hf", 0.0125, 0.9004, 0.3915], ["O", 0.1939, 0.6611, 0.1669], ["O", 0.8102, 0.721, 0.8839], ["Hf", 0.2841, 0.6644, 0.3553], ["O", 0.2534, 0.1998, 0.364], ["O", 0.1509, 0.9944, 0.3437], ["O", 0.5843, 0.1077, 0.071], ["O", 0.8506, 0.9803, 0.3272], ["Hf", 0.2372, 0.1646, 0.0623], ["O", 0.6217, 0.8146, 0.3167], ["O", 0.8655, 0.7326, 0.1301], ["B", 0.9284, 0.7244, 0.8756], ["O", 0.8179, 0.5205, 0.3164], ["Hf", 0.3142, 0.6628, 0.6852], ["O", 0.8137, 0.4518, 0.7343], ["O", 0.3432, 0.8323, 0.6749], ["O", 0.5097, 0.6639, 0.7041], ["O", 0.3303, 0.8359, 0.2634], ["O", 0.6209, 0.1204, 0.4421], ["Hf", 0.7862, 0.3937, 0.8882], ["B", 0.0881, 0.8627, 0.8475], ["Hf", 0.558, 0.1807, 0.772], ["B", 0.4922, 0.8068, 0.9646], ["O", 0.0112, 0.3066, 0.4235], ["B", 0.7714, 0.0769, 0.8756], ["O", 0.9204, 0.2819, 0.89], ["O", 0.956, 0.1239, 0.2201], ["O", 0.6743, 0.6993, 0.527], ["O", 0.869, 0.3901, 0.5489], ["O", 0.3944, 0.8189, 0.0367], ["Hf", 0.2047, 0.8336, 0.1065], ["B", 0.7747, 0.4102, 0.2919], ["O", 0.248, 0.4679, 0.1062], ["O", 0.1423, 0.8381, 0.9514], ["Hf", 0.323, 0.4608, 0.9312], ["O", 0.5013, 0.8122, 0.848], ["O", 0.2289, 0.0024, 0.1333]]}, "structure_after_r2scan": {"lattice_angstrom": [[10.714, 0.192, 0.262], [0.192, 11.79, -0.012], [0.262, -0.012, 11.414]], "sites_fractional": [["O", 0.0207, 0.8402, 0.2188], ["Hf", 0.2254, 0.3673, 0.3089], ["O", 0.1138, 0.762, 0.4471], ["O", 0.4077, 0.6187, 0.2567], ["O", 0.3652, 0.6579, 0.5134], ["Hf", 0.5404, 0.5708, 0.5716], ["Hf", 0.4867, 0.7578, 0.1948], ["Hf", 0.2641, 0.2068, 0.8148], ["Hf", 0.7453, 0.6426, 0.0368], ["O", 0.0909, 0.195, 0.7312], ["B", 0.6458, 0.8224, 0.5625], ["O", 0.6762, 0.2386, 0.586], ["O", 0.8934, 0.5209, 0.9901], ["O", 0.4722, 0.4684, 0.0701], ["O", 0.2327, 0.0421, 0.5855], ["O", 0.2866, 0.6053, 0.8663], ["B", 0.8143, 0.4529, 0.6213], ["O", 0.4038, 0.1367, 0.1555], ["O", 0.5803, 0.5455, 0.3997], ["O", 0.5659, 0.8595, 0.6542], ["B", 0.3545, 0.3968, 0.7136], ["B", 0.9457, 0.359, 0.4456], ["B", 0.925, 0.7657, 0.2309], ["O", 0.7413, 0.0588, 0.1646], ["O", 0.4417, 0.967, 0.4366], ["O", 0.9511, 0.8511, 0.8451], ["O", 0.1866, 0.5157, 0.3811], ["B", 0.4991, 0.0624, 0.129], ["O", 0.2498, 0.3915, 0.7915], ["O", 0.0126, 0.6658, 0.897], ["Hf", 0.6302, 0.9728, 0.3576], ["B", 0.6234, 0.1615, 0.5163], ["O", 0.6927, 0.3808, 0.2428], ["O", 0.8, 0.0738, 0.9633], ["O", 0.6811, 0.2895, 0.8405], ["Hf", 0.5281, 0.4681, 0.2471], ["O", 0.4813, 0.4523, 0.8703], ["B", 0.9852, 0.198, 0.8077], ["O", 0.0065, 0.8722, 0.5829], ["O", 0.3147, 0.2814, 0.9706], ["B", 0.4864, 0.7929, 0.7357], ["O", 0.5832, 0.7496, 0.0294], ["O", 0.5047, 0.9702, 0.2059], ["O", 0.1288, 0.7087, 0.6505], ["Hf", 0.319, 0.0116, 0.3099], ["B", 0.1666, 0.5575, 0.1243], ["B", 0.5441, 0.4698, 0.9665], ["B", 0.0034, 0.5742, 0.9662], ["O", 0.668, 0.4962, 0.9689], ["O", 0.4029, 0.0914, 0.772], ["O", 0.7043, 0.9029, 0.4986], ["Hf", 0.7205, 0.6562, 0.3488], ["O", 0.6926, 0.0624, 0.7834], ["B", 0.7094, 0.0693, 0.0497], ["Hf", 0.0603, 0.1556, 0.3481], ["O", 0.1082, 0.53, 0.0193], ["O", 0.9726, 0.0728, 0.488], ["O", 0.1682, 0.1226, 0.9356], ["O", 0.8685, 0.3256, 0.3585], ["O", 0.38, 0.492, 0.651], ["O", 0.5374, 0.0985, 0.5847], ["O", 0.9091, 0.1064, 0.7818], ["O", 0.6954, 0.4829, 0.5986], ["Hf", 0.0599, 0.0354, 0.6459], ["B", 0.8486, 0.0495, 0.2284], ["O", 0.6373, 0.6179, 0.1915], ["O", 0.4051, 0.3666, 0.3156], ["O", 0.1279, 0.2636, 0.1951], ["O", 0.8828, 0.753, 0.3477], ["O", 0.4183, 0.2954, 0.7032], ["Hf", 0.401, 0.987, 0.6239], ["O", 0.1243, 0.9504, 0.7798], ["B", 0.0858, 0.7754, 0.5666], ["Hf", 0.9826, 0.9033, 0.4039], ["O", 0.1673, 0.6612, 0.1719], ["O", 0.7951, 0.7204, 0.8902], ["Hf", 0.2638, 0.6619, 0.3738], ["O", 0.2492, 0.1696, 0.3519], ["O", 0.1363, 0.9834, 0.3562], ["O", 0.5831, 0.0749, 0.0351], ["O", 0.8282, 0.9721, 0.317], ["Hf", 0.2305, 0.166, 0.0835], ["O", 0.6148, 0.802, 0.306], ["O", 0.8639, 0.716, 0.1442], ["B", 0.9161, 0.7454, 0.8746], ["O", 0.8278, 0.5175, 0.3183], ["Hf", 0.2978, 0.6612, 0.7047], ["O", 0.8506, 0.4613, 0.7346], ["O", 0.356, 0.8294, 0.7014], ["O", 0.4973, 0.6728, 0.7141], ["O", 0.3147, 0.8232, 0.2728], ["O", 0.6421, 0.1359, 0.4015], ["Hf", 0.8094, 0.3916, 0.8799], ["B", 0.0708, 0.8874, 0.8643], ["Hf", 0.5805, 0.194, 0.7354], ["B", 0.484, 0.7937, 0.9648], ["O", 0.0673, 0.3136, 0.431], ["B", 0.7932, 0.0788, 0.8428], ["O", 0.9534, 0.2796, 0.885], ["O", 0.9526, 0.1067, 0.2166], ["O", 0.6588, 0.7096, 0.5273], ["O", 0.9093, 0.4193, 0.5418], ["O", 0.3786, 0.8042, 0.042], ["Hf", 0.1928, 0.8369, 0.1166], ["B", 0.7931, 0.4078, 0.3043], ["O", 0.241, 0.4647, 0.1496], ["O", 0.1245, 0.8594, 0.9663], ["Hf", 0.3087, 0.4594, 0.9548], ["O", 0.5014, 0.8242, 0.8547], ["O", 0.2272, 0.0007, 0.1459]]}, "run_times": ["r²SCAN and HSE06 on the channel's crystal in our DFT code (8 atoms): 15 s on 16 vCPUs (AMD EPYC).", "melt, quench and vibrations of the glass with PET-MAD, 6 runs (110 atoms): 899 to 1,088 s each on 4 vCPUs (Intel Xeon).", "r²SCAN relaxation of the glass in our DFT code, 6 runs (110 atoms): 247 to 1,365 s each on 16 vCPUs (AMD EPYC, Intel Xeon).", "levels of the glass in our DFT code, once with HSE06 and twice with dielectric-dependent PBE0, 6 runs (110 atoms): 320 to 625 s each on 16 vCPUs (AMD EPYC, Intel Xeon).", "melt and quench of the insulator on the channel with PET-MAD, 10 runs (232 atoms): 1,276 to 3,307 s each on 16 vCPUs (AMD EPYC).", "r²SCAN relaxation of the stack in our DFT code, 10 runs (232 atoms): 201 to 681 s each on 16 vCPUs (AMD EPYC, Intel Xeon)."]}